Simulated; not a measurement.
{"formula": "Ba4Mn3ZrO12", "space_group": "R-3m", "property": "effective masses", "method": {"name": "r²SCAN+U without spin–orbit coupling or phonons, as the bare bands' conductivity masses, averaged over each edge's carriers at 300 K", "program": "The DFT code and BoltzTraP2 26.3.1"}, "notes": ["A carrier's mass is the harmonic mean over directions.", "The distance to the next band is the least at one k-point, among the states within 0.1 eV of the edge.", "The moments are held in their order, which a real crystal may have lost at 300 K. Another order, even of nearly the same energy, can halve or double a heavy mass.", "Values are capped at 50 mₑ. A heavier mass is only rough, and the interpolation's noise can make it far too light.", "These masses can depend strongly on the U, and with the same U two codes differed by a quarter in one of our tests. Real carriers in such a crystal may hop as small polarons, which are left out.", "The remaining notes are on the crystal's structure and ground state.", "In our tests on oxides, the gap in r²SCAN with a U missed measured ones by 0.5 eV on average, and was about as often too wide as too narrow.", "r²SCAN+U can choose the wrong magnetic order, or give one to a crystal that really has none."], "caution": "Some of these results are doubtful; see the notes after them.", "values": {"electron_mass_mₑ": "over 50", "electron_masses_by_direction_mₑ": {"in the ab plane": "over 50", "along c": "over 50"}, "electron_density_of_states_mass_mₑ": 25, "effective_density_of_conduction_states_at_300_K_per_cm3": 3.2e+21, "distance_to_the_next_conduction_band_of_its_spin_eV": 0.0, "hole_mass_mₑ": 2.9, "hole_masses_by_direction_mₑ": {"in the ab plane": 2.5, "along c": 4.3}, "hole_density_of_states_mass_mₑ": 2.4, "effective_density_of_valence_states_at_300_K_per_cm3": 9.2e+19, "distance_to_the_next_valence_band_of_its_spin_eV": 0.02}, "structure": {"cell": {"a": 5.742, "c": 28.176}, "sites": [["Ba", "6c", 0, 0, 0.2147], ["Ba", "6c", 0, 0, 0.3705], ["Mn", "3a", 0, 0, 0], ["Mn", "6c", 0, 0, 0.0887], ["Zr", "3b", 0, 0, 0.5], ["O", "18h", 0.1466, 0.8534, 0.9569], ["O", "18h", 0.1606, 0.8394, 0.1245]], "relaxed_in": "r²SCAN+U (U = 1.7 eV on Mn)", "starting_structure": "a calculated one from the Open Quantum Materials Database"}, "ground_state": {"method": "r²SCAN+U", "program": "dft", "energy_above_hull_meV_per_atom": 0, "magnetic_order": "antiferromagnetic"}, "notes_on_the_results": {"notes": ["Electrons: 67 mₑ in the ab plane and 630 along c, with a harmonic mean of 95. Their density-of-states mass, with all bands and valleys, is 25.1 mₑ. Two bands of one spin meet at the edge.", "The magnetic cell is twice as large as the crystal's primitive cell. That folds the bands, so the next band can be the same one, brought from another wavevector.", "A check of the slopes at some points suggests that the interpolation makes the electrons about 8% too heavy."], "on_the_method": {"known_error": "We have no test on magnets or on bands as narrow as its electrons', whose masses depend strongly on the functional and the U, and whose real carriers often hop as small polarons."}}, "run_times": {"this_property": ["r²SCAN+U single point with band energies, 7 runs (40 atoms, 100 k-points, spin-polarised): from 37 s (bands at 16 k-points) to 2.5 min (bands at 160 k-points) on 16 vCPUs (AMD EPYC), summing to 11 min.", "BoltzTraP2, band interpolation and Boltzmann transport (40 atoms, 40 bands, 74 irreducible k-points): 12 s on 4 vCPUs (AMD EPYC).", "Together these used 3.0 vCPU-hours."]}}